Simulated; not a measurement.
{"formula": "TiAl", "space_group": "P4/mmm", "property": "Bader charges", "method": {"name": "r²SCAN, with Bader's analysis of the density", "program": "our DFT code", "known_error": "In our tests on over 100 crystals, our DFT code's and VASP's mean charges of an element differed by 0.01 e in the median, and by about 0.3 e at most, in perchlorates, where our DFT code's match a calculation with all the electrons."}, "notes": ["A Bader charge is not an oxidation state: in a salt it's usually smaller, and in an alloy it also counts how the atoms share the space.", "Our own script averages the atoms' charges, and gives any maximum of the density on a bond between two like atoms of a non-metal or metalloid to those atoms.", "Electrons between the atoms, as in an electride, count as an atom's unless the density has a maximum there."], "caution": "The crystal's structure or ground state is in some doubt; see the notes after the results.", "structure": {"cell": {"a": 2.81, "c": 4.075}, "sites": [["Ti", "1a", 0, 0, 0], ["Al", "1d", 0.5, 0.5, 0.5]], "relaxed_in": "r²SCAN", "starting_structure": "a calculated one from the Materials Project"}, "values": {"mean_charges_e": {"Ti": 0.77, "Al": -0.77}, "mean_basin_volumes_Å3": {"Ti": 12.9, "Al": 19.2}}, "ground_state": {"method": "r²SCAN", "program": "our DFT code", "energy_above_hull_meV_per_atom": 0, "magnetic_order": "antiferromagnetic", "kind_of_order_is_decided_in_this_method": false}, "notes_on_the_results": {"notes": ["The remaining notes are on the crystal's structure and ground state.", "The magnetic order is undecided, since the lowest states are too close to rank with confidence. Only some starts reach its moments, and DFT often gives such a metal moments that the real one lacks, so this one's may not be real."]}, "run_times": {"this_property": ["Our DFT code, r²SCAN single point with Bader charges (4 atoms, 3,200 k-points, spin-polarised): 36 s on 4 vCPUs (AMD EPYC)."]}}